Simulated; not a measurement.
{"formula": "Pt5AgSi", "space_group": "P4/mmm", "property": "surface energy and work function", "of": {"face": "(1 0 0)", "termination": "half a plane of Pt2Ag, with Pt3Si at 1.96 Å beneath it as cut"}, "method": {"name": "r²SCAN on a slab", "program": "dft", "known_error": "In our r²SCAN tests, work functions were 0.2 eV too low on average and up to 0.7 (37 faces of 16 crystals), and five elements' mean surface energies within 21% of measurement; compounds' are untested."}, "notes": ["The surface stress is rough: in our test on one face of a metal, it went from 0.8 to 1.9 N/m with the mesh and the thickness.", "The cut leaves half of one plane on each side, and a face that ends in a whole plane can have very different values.", "The cut breaks 21.5 Pt–Ag (2.78 to 2.88 Å), 21.5 Pt–Pt (2.78 to 2.88 Å) and 7.2 Pt–Si (2.44 Å) bonds per nm², for the two new faces together.", "The slab is bare and stoichiometric. A learned potential (PET-OMat) chose its cut and starting positions, from which r²SCAN relaxed it. A reconstruction may have been missed, and no other thickness was tried.", "The values leave out spin–orbit coupling."], "values": {"surface_energy_J_per_m2": 1.78, "work_function_eV": 4.7, "tensile_surface_stress_averaged_over_directions_N_per_m": 2.1, "outer_atoms_move_out_from_slab_middle_A": {"Pt": -0.23, "Ag": -0.08}}, "structure": {"cell": {"a": 3.925, "c": 7.103}, "sites": [["Pt", "1a", 0, 0, 0], ["Pt", "4i", 0, 0.5, 0.2958], ["Ag", "1c", 0.5, 0.5, 0], ["Si", "1b", 0, 0, 0.5]], "relaxed_in": "r²SCAN", "starting_structure": "a calculated one from the Materials Project", "slab": {"atoms": 56, "thickness_A": 15.7, "surface_cell": {"a": 7.85, "b": 8.12, "gamma": 61.1}}}, "ground_state": {"method": "r²SCAN", "program": "dft", "energy_above_hull_meV_per_atom": 52, "magnetic_order": "none"}, "notes_on_the_results": {"notes": ["Another cut of this face gives 1.77 J/m², as the mean of its two sides."]}, "run_times": {"this_property": ["The learned potential PET-OMat, first guess at the structure, which DFT may not use (7 atoms): 11 s on 4 vCPUs (AMD EPYC).", "The learned potential PET-OMat, screening and relaxations of candidate slabs, 4 runs (at most 112 atoms): from 33 s (1 face) to 2.0 min (13 faces) on 16 vCPUs, summing to 4.3 min.", "r²SCAN relaxation in a fixed cell, 6 runs (cell with vacuum): from 18 s (28 atoms, 49 k-points, 4 steps) to 2.2 min (56 atoms, 25 k-points, 6 steps) on 16 vCPUs, summing to 7.0 min.", "r²SCAN single point, 8 runs: from 12 s (14 atoms, 833 k-points) to 1.9 min (28 atoms, 98 k-points, cell with vacuum) on 16 vCPUs, summing to 7.9 min.", "r²SCAN single point, 2 runs (7 atoms): 55 s (1,904 k-points) and 1.9 min (1,862 k-points) on 4 vCPUs (Intel Xeon).", "r²SCAN single point (14 atoms, 10×10×10 k-mesh): 26 s on 4 vCPUs (Intel Xeon 6975P-C).", "Together these used 5.3 vCPU-hours.", "These runs were for 6 cuts of its faces together."]}}